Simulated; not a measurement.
{"formula": "LaMgNi4", "space_group": "F-43m", "property": "relaxed structure and formation energy", "method": {"name": "r²SCAN", "program": "dft", "known_error": "On magnetic metals in our tests, it missed measured formation enthalpies by 0.08 eV per atom and volumes by 2% on average."}, "notes": ["A learned potential took the relaxation's first steps, and DFT finished it. No distortion of lower symmetry was looked for, except any that an order of spins or orbitals brings, so the crystal may be unstable against one.", "The hull is built from a list of measured and predicted phases of these elements, in the same method. Most of those were relaxed by a learned potential and then loosely by DFT, which in a few left the potential's cell as it was.", "In our tests the cohesive energies of 22 transition metals missed by 0.4 eV per atom on average, and a compound carries its elements' errors in proportion.", "The states at the Fermi level are averaged over about 0.1 eV.", "The formation energy is relative to double hcp La, hcp Mg and ferromagnetic fcc Ni."], "caution": "Some of these results are doubtful; see the notes after them.", "values": {"formation_energy_eV_per_atom": -0.241, "energy_above_hull_meV_per_atom": 0, "cohesive_energy_eV_per_atom": 4.28, "band_gap_eV": 0.0, "states_at_fermi_level_per_eV_per_atom": 0.63, "unenhanced_sommerfeld_coefficient_mJ_per_K2_per_mol_of_atoms": 1.49, "density_g_per_cm3": 7.45, "volume_Å3_per_atom": 14.79, "magnetic_order": "ferromagnetic", "kind_of_order_is_decided_in_this_method": false, "net_moment_μB_per_formula_unit": 0.72, "dimensions_of_bonding": 3, "is_polar": false, "nearest_neighbours_Å": {"Ni–Ni": 2.46, "Mg–Ni": 2.93, "La–Ni": 2.94}, "neighbours": {"La": "12 Ni at 2.94 Å and 4 Mg at 3.07 Å", "Mg": "12 Ni at 2.93 Å and 4 La at 3.07 Å", "Ni": "6 Ni (3 at 2.46 and 3 at 2.54 Å), 3 Mg at 2.93 Å and 3 La at 2.94 Å [icosahedron]"}, "lowest_mixture_of_other_formulas": [{"formula": "La2Ni7", "space_group": "P6_3/mmc", "share_of_atoms": 0.5, "formation_energy_eV_per_atom": -0.257, "structure_is_from": "the Materials Project"}, {"formula": "LaMg2Ni3", "space_group": "P6/mmm", "share_of_atoms": 0.333, "formation_energy_eV_per_atom": -0.221, "structure_is_by_analogy": true}, {"formula": "MgNi2", "space_group": "P6_3/mmc", "share_of_atoms": 0.167, "formation_energy_eV_per_atom": -0.167, "structure_is_from": "the Materials Project"}], "energy_above_that_mixture_meV_per_atom": -11}, "measured": ["The measured Sommerfeld coefficient is 19 mJ/K² per mole of formula units, with a slight excess of Mg, by thermal relaxation calorimetry, on a single crystal (Kusanose et al., arXiv:1905.11706, 2019).", "Measured: Sommerfeld coefficient 3.17 mJ/(K² mol of atoms) (with a slight excess of Mg, by thermal relaxation calorimetry, on a single crystal)."], "structure": {"cell": {"a": 7.08}, "sites": [["La", "4a", 0, 0, 0], ["Mg", "4c", 0.25, 0.25, 0.25], ["Ni", "16e", 0.6231, 0.6231, 0.6231]], "relaxed_in": "r²SCAN", "before_relaxation": {"source": "a calculated one from the Materials Project", "space_group": "F-43m", "cell": {"a": 7.073}, "sites": [["La", "4a", 0, 0, 0], ["Mg", "4c", 0.25, 0.25, 0.25], ["Ni", "16e", 0.6232, 0.6232, 0.6232]]}}, "notes_on_the_results": {"notes": ["Learned potentials relaxed some other structures of this formula and put them higher, and DFT didn't calculate them. The nearest is in space group P-6m2, and is estimated to lie about 90 meV per atom higher.", "The relaxed crystal is itself among the listed phases, one from the Materials Project, and the Materials Project or the COD lists a sample in its space group.", "The magnetic order is undecided, since the lowest states are too close to rank with confidence. DFT often gives a metal weak moments that the real one lacks, so this one's may not be real."]}, "run_times": {"relaxation_and_ground_state": ["r²SCAN single point, 9 runs: from 3 s (6 atoms, 8×8×8 k-mesh, light settings) to 2.5 min (6 atoms, 8×8×8 k-mesh, spin-polarised, light settings) on 4 vCPUs, summing to 5.6 min.", "r²SCAN single point (12 atoms, 256 k-points, spin-polarised, light settings): 22 s on 16 vCPUs (AMD EPYC).", "r²SCAN relaxation (6 atoms, 432 k-points, spin-polarised, 5 steps): 28 s on 4 vCPUs (AMD EPYC).", "r²SCAN single point with band energies (6 atoms, 1,024 k-points, bands at 96 k-points, spin-polarised): 29 s on 4 vCPUs (AMD EPYC).", "Together these used 32 vCPU-minutes."]}}